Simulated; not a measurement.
{"step": "Ni(CO)4* → Ni(CO)3* + CO*", "covered_by": "Ni*, 18 in the cell, or 15.6 a nm²", "face": "NiSi₂(111)", "about": "Part of a network of reactions for the thermal atomic layer deposition of NiSi2 on itself. The slab was cut from the crystal at rev-vdW-DF2's lattice (a = 5.437 Å), and is 10.9 Å thick, with its lowest 50% of atoms held and Si outermost. In rev-vdW-DF2 it had the lowest surface energy of 18 endings of 9 low-index faces that aren't polar, each in its smallest cell, at chemical potentials midway between those of the film's equilibria with its two neighbouring solids. In rev-vdW-DF2's tests of this slab with Cl, CO and an adatom, a finer k-mesh than the energies' moved an energy of adsorption by up to 0.02 eV (2.5%), a wider cell (where the site was the same) by 0.009 eV (1.1%), and more held layers by 0.01 eV (1.2%), where the percentages are of those energies' mean size.", "method": "Plane-wave PAW DFT in our DFT code. rev-vdW-DF2 made the structures and vibrations, from starts that learned potentials proposed, and r²SCAN+rVV10, optB88-vdW and RPBE are single points on those structures. optB88-vdW is close kin to rev-vdW-DF2, so their agreement shows little. RPBE has no dispersion, so it binds large fragments too weakly, to the slab and to each other. A star marks what is adsorbed. Energies are electronic, with no zero-point energy unless they say so. PET-MAD ran with D3 dispersion. The slab is Ni36Si72, with its lowest 54 atoms held, in a cell of 1.15 nm² by 30 Å, with a dipole correction. Its k-mesh is 2×2 shifted for structures and 3×3 shifted for energies, which are extrapolated from a Gaussian smearing of 0.2 eV. Each energy had a search for lower electronic states. rev-vdW-DF2's also tested for a magnet, and the other methods have spin only where it found one. But r²SCAN+rVV10, which favours magnets, was tried with spin on this layer in any case. In a bond or a structure the slab's atoms are marked (s) and the layer's (l), and z is from the slab's highest atom under the layer alone. Atoms count as bonded within 1.22 times the sum of their covalent radii plus 0.1 Å, and hollows of different stacking aren't told apart. Wavenumbers are with the slab held still, so by the reduced mass the stretch of a bond to one of its atoms is too low, by up to about half where that atom is much the lighter. The layer is held still too, so the stretch of a heavy atom's bond to one of its light atoms can be several times too low. The layer serves as the surface. Its atoms stay near their places in the lowest arrangement found in which all touch the slab, and none of the slab's moves by over about 1.8 Å. Each energy is taken against that layer alone. Whatever the equation names is added to the whole layer. Whether such a layer would form, or last at a process's temperature, isn't tested here. Each reactant and product is at its lowest found, in a cell of its own with the whole layer.", "the_layer_alone_in_rev-vdW-DF2": {"copies_by_their_bonds": {"Ni to 3 Ni and 4 Si": 9, "Ni to 1 Ni and 3 Si": 9}, "contacts_of_bonding_length_between_copies": {"Ni–Ni": 27}, "it_rebuilds_the_face": "It moves atoms of the slab by up to about 1.4 Å."}, "search": "The learned potential PET-MAD began 18 scans and 40 guesses with the bonds half made, and refined the lowest. DFT tried 2 of its lowest paths, and a lower one may exist. Moves between sites are taken to be faster than the step.", "known_errors": ["Against 15 barriers of small molecules on Ru, Rh, Ir and NiAl, derived from measurements (three are those of functionals that match molecular beams, one of them RPBE), the mean absolute error was 0.41 eV (46% of the mean size) in rev-vdW-DF2, 0.50 (55%) in r²SCAN+rVV10, 0.35 (39%) in optB88-vdW and 0.16 (18%) in RPBE. On average rev-vdW-DF2 put the 7 from the gas 0.56 eV (77%) too low, the 5 splittings on the surface 0.29 eV (31%) too low and the 3 recombinations 0.28 eV (22%) too high. In rev-vdW-DF2, 29 differences between them of over 0.2 eV (0.87 on average) were 58% off, and 86% had the right sign. So rev-vdW-DF2 missed our pass mark (0.2 eV and 25%, with differences under 50% off and 85% right in sign). RPBE met it. Trends between faces are barely tested. No measured case had a halogen, a precursor or a large ligand, or was on Mo or a silicide.", "In all 26 whole reactions that were checked against tabulated enthalpies (of metal halides, carbonyls and RuO₄), all four methods put the way from the gaseous precursor to the film too far uphill, by a mean 1.6 to 1.9 eV a molecule (47% to 57% of the mean size). Their spread doesn't show this error, and how it's shared among the steps is unknown.", "That check is of clean faces. Among spectators only two values were checked, water's binding among O on Ru and CO's barrier to burning among O on Rh (with 0.44 of a layer, against the measured 0.5), and the mean absolute error was 0.18 eV (20% of the mean size) in rev-vdW-DF2, 0.33 (37%) in r²SCAN+rVV10, 0.18 (21%) in optB88-vdW and 0.27 (30%) in RPBE. These are too few for a pass.", "A lower arrangement may exist. A fragment that is no step's reactant has seldom had such a start.", "Of 161 random states and tops on covered faces, a search twice as long from another seed found one lower by over 0.1 eV for 29 (18%), by 1.12 eV at most, and only a higher one for 25. It found one for 1 of the 2 that had none.", "In 14 random cases with no spin in the narrower cells, VASP's r²SCAN+rVV10 gave the saddles' heights over their two ends within 0.008 eV of this program's on average (1.0% of their mean size), and 0.04 eV at worst."], "outcome": "The top is a saddle that was converged on DFT's forces, with a negative curvature along its mode. DFT relaxations from its two sides gave the structures before and after it. Those could stop at 0.05 eV/Å, so either may be a shelf and no true minimum. The saddle's mode hardly changes the reacting Ni–C distance, so it's mainly another motion, such as a turn, a slide or an approach to the slab.", "top_above_the_reactants_eV": {"covered": {"rev-vdW-DF2": 0.1, "r²SCAN+rVV10": 0.09, "optB88-vdW": 0.1, "RPBE": 0.15, "range": "0.06 eV, 55% of their mean size (0.01 eV without RPBE)"}, "clean": {"rev-vdW-DF2": 0.44, "r²SCAN+rVV10": 0.42, "optB88-vdW": 0.51, "RPBE": 0.98}}, "top_above_the_free_molecule_eV": {"covered": {"rev-vdW-DF2": -1.04, "r²SCAN+rVV10": -1.42, "optB88-vdW": -1.04, "RPBE": 0.23, "range": "1.65 eV, 177% of their mean size (0.38 eV without RPBE)", "signs": "differ, but only by RPBE's"}, "clean": {"rev-vdW-DF2": 0.07, "r²SCAN+rVV10": -0.01, "optB88-vdW": 0.01, "RPBE": 1.18}}, "top_above_the_products_eV": {"covered": {"rev-vdW-DF2": 2.86, "r²SCAN+rVV10": 2.99, "optB88-vdW": 2.72, "RPBE": 2.73, "range": "0.27 eV, 10% of their mean size (0.27 eV without RPBE)"}, "clean": {"rev-vdW-DF2": 0.6, "r²SCAN+rVV10": 0.64, "optB88-vdW": 0.61, "RPBE": 0.7}}, "reaction_energy_eV": {"covered": {"rev-vdW-DF2": -2.75, "r²SCAN+rVV10": -2.89, "optB88-vdW": -2.62, "RPBE": -2.57, "range": "0.32 eV, 12% of their mean size (0.27 eV without RPBE)", "signs": "agree"}, "clean": {"rev-vdW-DF2": -0.16, "r²SCAN+rVV10": -0.22, "optB88-vdW": -0.1, "RPBE": 0.28}}, "rise_of_the_top_from_the_clean_face_eV": {"rev-vdW-DF2": -1.1, "r²SCAN+rVV10": -1.41, "optB88-vdW": -1.05, "RPBE": -0.95, "range": "0.46 eV, 41% of their mean size (0.36 eV without RPBE)", "signs": "agree"}, "rates": {"about": "By transition-state theory, at kT/h over the highest in free energy of the top and the two sides, with no tunnelling, diffusion or count of equivalent paths. Where two fragments meet, a constant is per site, and is to be multiplied by both coverages. The adsorbate's atoms vibrate harmonically on a rigid slab, with imaginary modes and those under 50 cm⁻¹ raised to that, which understates the entropy of what is loosely bound. They leave out the layer's own vibrations and the entropy of its arrangements.", "°C": [200, 300, 400], "forward": {"rev-vdW-DF2_zero_point_change_to_the_top_eV": -0.02, "rev-vdW-DF2_prefactor_over_the_top_at_300_°C_per_s": "2.0e+12", "log10_rate_constant_per_s": {"rev-vdW-DF2": [11.4, 11.6, 11.7], "r²SCAN+rVV10": [11.5, 11.6, 11.8], "optB88-vdW": [11.4, 11.6, 11.7], "RPBE": [10.8, 11.1, 11.3], "range": [0.7, 0.5, 0.5], "range_without_RPBE": [0.1, 0.0, 0.1]}}, "backward": {"rev-vdW-DF2_zero_point_change_to_the_top_eV": 0.02, "rev-vdW-DF2_prefactor_over_the_top_at_300_°C_per_s": "1.2e+12", "log10_rate_constant_per_s": {"rev-vdW-DF2": [-18.5, -13.2, -9.5], "r²SCAN+rVV10": [-19.9, -14.4, -10.5], "optB88-vdW": [-17.1, -12.0, -8.4], "RPBE": [-17.2, -12.1, -8.5], "range": [2.8, 2.4, 2.1], "range_without_RPBE": [2.8, 2.4, 2.1]}}, "from_the_gas": {"about": "Of an ideal gas that is trapped at every collision, and then either leaves or takes this step, on 15 sites a nm².", "collisions_per_site_and_s_at_10_Pa": [6200.0, 5600.0, 5200.0], "log10_chance_per_collision": {"rev-vdW-DF2": [0.0, 0.0, 0.0], "r²SCAN+rVV10": [0.0, 0.0, 0.0], "optB88-vdW": [0.0, 0.0, 0.0], "RPBE": [-8.1, -7.5, -7.1], "range": [8.1, 7.5, 7.1], "range_without_RPBE": [0.0, 0.0, 0.0]}}}, "in_rev-vdW-DF2": {"apart": {"Ni(CO)4*": "Ni to 1 Ni; C to 1 Ni; O to 1 Ni", "Ni(CO)3*": "Ni to 3 Ni and 1 Si; C to 1 Ni (×3)", "CO*": "C to 1 Ni"}, "along_the_path": {"before": {"eV_against_the_top_on_the_structures_mesh": -0.04, "parting_Ni1–C8_Å": 1.79, "bonded": "Ni to 1 Ni; C to 1 Ni; O to 1 Ni"}, "top": {"eV_against_the_top_on_the_structures_mesh": 0.0, "parting_Ni1–C8_Å": 1.82, "bonded": "Ni to 1 Ni; C to 1 Ni; O to 1 Ni (×2)"}, "after": {"eV_against_the_top_on_the_structures_mesh": -2.17, "parting_Ni1–C8_Å": 3.18, "bonded": "Ni to 3 Ni and 1 Si; C to 1 Ni (×3)"}}, "at_the_top": {"bonds_to_the_slab_Å": {"Ni1–Ni(l)": [2.58], "C6–Ni(l)": [1.83], "O7–Ni(l)": [2.13], "O9–Ni(l)": [2.21]}, "own_bonds_Å": {"Ni1–C2": 1.82, "C2–O3": 1.15, "Ni1–C4": 1.79, "C4–O5": 1.15, "Ni1–C6": 1.97, "C6–O7": 1.2, "Ni1–C8": 1.82, "C8–O9": 1.17}, "bader_charge_e": -0.48, "bader_charges_e": {"Ni1": 0.55, "C2": 0.96, "O3": -1.12, "C4": 0.98, "O5": -1.1, "C6": 0.68, "O7": -1.14, "C8": 0.85, "O9": -1.15}, "work_function_eV": {"the_layer_alone": 4.96, "with_it": 4.91}, "wavenumbers_cm-1": "37i 26 40 61 64 73 82 108 119 147 261 270 285 343 375 390 414 432 436 444 468 474 545 1633 1858 2022 2060", "structure_Å": "Ni1 0.00 0.00 3.13; C2 -1.02 1.47 3.47; O3 -1.64 2.40 3.71; C4 0.98 -0.47 4.55; O5 1.61 -0.78 5.47; C6 1.58 0.57 2.10; O7 2.76 0.69 2.34; C8 -1.04 -1.45 2.79; O9 -1.69 -2.42 2.83; Ni(l) 0.44 0.68 0.68; Ni(l) 4.04 0.74 0.64; Ni(l) -1.62 -2.54 0.63"}}, "notes": ["Ni(CO)4* is bound differently on the clean face (no bond to the slab), so the two faces' values are of unlike states.", "Ni(CO)4* is taken as it lands from the gas, with no full bond from its Ni to the slab. A form with one may be much lower, and may be the one in which it lands on another face.", "Ni(CO)3* is bound differently on the clean face (Ni to 1 Ni and 3 Si), so the two faces' values are of unlike states.", "The two faces' tops are bound in unlike ways, so their difference includes a change of path."], "doubts": ["Some of these results are doubtful; see the notes after them."], "notes_on_the_results": {"doubts": ["In rev-vdW-DF2 2 of 5 starts of Ni(CO)4* didn't stay as they were. The lowest of those became Ni(CO)3* + CO*, 2.04 eV below the given state, which may be short-lived.", "On PET-MAD 49 of 112 starts of Ni(CO)4* broke up, so it may split as it lands. Its state is only the lowest that stayed whole."]}, "run_times": ["a search for a fragment's layers with the learned potential PET-MAD (135 atoms): 3,081 s on 16 vCPUs (AMD EPYC).", "anneals by molecular dynamics, and relaxations with a learned potential, and not DFT (126 atoms): 50 s on one shared H100.", "relaxations with a learned potential, and not DFT (126 atoms): 1 s on one shared H100.", "rev-vdW-DF2 relaxation of a slab in our DFT code, 3 runs (126 atoms): 175 to 209 s each on 16 vCPUs (AMD EPYC, Intel Xeon).", "rev-vdW-DF2 single point on a slab in our DFT code, with a search for lower electronic states, 4 runs (126 to 135 atoms): 41 to 895 s each on 16 vCPUs (AMD EPYC, Intel Xeon).", "a search for a fragment's poses with the learned potential PET-MAD (135 atoms): 2,509 s on 16 vCPUs (AMD EPYC).", "a search for a step's saddles with the learned potential PET-MAD (135 atoms): 4,289 s on 16 vCPUs (Intel Xeon).", "rev-vdW-DF2 search for a saddle and its ends in our DFT code, with the learned potential PET-MAD choosing the steps (135 atoms): 1,905 s on 16 vCPUs (Intel Xeon).", "r²SCAN+rVV10 single point on a slab in our DFT code, with a search for lower electronic states, 2 runs (126 to 135 atoms): 376 to 452 s each on 16 vCPUs (Intel Xeon).", "optB88-vdW single point on a slab in our DFT code, with a search for lower electronic states, 2 runs (126 to 135 atoms): 110 to 154 s each on 16 vCPUs (Intel Xeon).", "RPBE single point on a slab in our DFT code, with a search for lower electronic states, 2 runs (126 to 135 atoms): 54 to 60 s each on 16 vCPUs (AMD EPYC).", "r²SCAN+rVV10 single point on a slab in our DFT code, with a search for lower electronic states, 2 runs (126 to 135 atoms): 729 to 826 s each on 32 vCPUs (AMD EPYC, Intel Xeon).", "rev-vdW-DF2 force constants of an adsorbate by finite differences in our DFT code, 2 runs (135 atoms): 577 to 597 s each on 16 vCPUs (AMD EPYC)."]}